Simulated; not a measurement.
{"formula": "Co2As2O7", "space_group": "Cm", "property": "band gap", "method": {"name": "HSE06, without phonons or spin–orbit coupling", "program": "dft", "known_error": "In our tests on 44 magnetic insulators of 3d metals, HSE06 missed the measured gap, mostly an edge of absorption, by 0.7 eV on average, and was usually too wide."}, "notes": ["Whether the gap is direct is judged in the zone of the magnetic cell, which is twice as large as the crystal's primitive cell and folds its bands.", "Excitations within a partly filled d shell can absorb light far below this gap.", "The remaining notes are on the crystal's structure and ground state.", "r²SCAN+U can choose the wrong magnetic order, or give one to a crystal that really has none."], "caution": "The crystal's structure or ground state is in some doubt; see the notes after the results.", "structure": {"cell": {"a": 6.539, "b": 8.54, "c": 4.79, "beta": 102.24}, "sites": [["Co", "4b", 0, 0.1922, 0], ["As", "2a", 0.252, 0, 0.6052], ["As", "2a", 0.7212, 0, 0.4146], ["O", "2a", 0.1162, 0, 0.2645], ["O", "2a", 0.5135, 0, 0.5775], ["O", "2a", 0.9117, 0, 0.715], ["O", "4b", 0.2248, 0.3377, 0.2201], ["O", "4b", 0.2534, 0.168, 0.7908]], "relaxed_in": "r²SCAN+U (U = 2.3 eV on Co)", "starting_structure": "a calculated one from the Materials Project"}, "values": {"band_gap_eV": 3.79, "gap_type": "indirect, but nearly direct", "least_direct_gap_eV": 3.82, "sizes_of_the_largest_moments_within_atomic_spheres_μB": {"Co": 2.63}}, "ground_state": {"method": "r²SCAN+U", "program": "dft", "energy_above_hull_meV_per_atom": 19, "band_gap_eV": 2.89, "magnetic_order": "antiferromagnetic"}, "notes_on_the_results": {"notes": ["The remaining notes are on the crystal's structure and ground state.", "The crystal's relaxation began in space group P1 with 11 atoms in the primitive cell, and ended within 0.03 Å of the higher symmetry of space group Cm.", "Another structure of this formula, a measured one (COD 2104872) in space group P-1, lies 6 meV per atom below the crystal."]}, "run_times": {"this_property": ["HSE06 single point with band energies (22 atoms, 32 k-points, bands at 4 k-points, spin-polarised): 94 s on 16 vCPUs (AMD EPYC)."]}}